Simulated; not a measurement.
{"formula": "EuAl2O(BO3)2", "space_group": "R32", "property": "refractive index and optical absorption", "method": {"name": "r²SCAN by independent particles, moved to HSE06's gap, without excitons, local fields, phonons or spin–orbit coupling", "program": "dft", "known_error": "We have no test on magnets, and in our tests on 54 other crystals with direct gaps over 1.2 eV, it missed the refractive index measured below the gap by 3% on average."}, "notes": ["The onsets share the error of HSE06's gap. In our tests on three rock-salt chalcogenides of divalent europium, HSE06's gap was 1 to 1.5 eV narrower than the measured one, and we have no test on its other compounds.", "The remaining notes are on the crystal's structure and ground state.", "r²SCAN can make the volume of a compound of divalent Eu 5% too small.", "r²SCAN puts europium's filled 4f states too high, so the real gap may be much wider than r²SCAN's.", "r²SCAN can choose the wrong magnetic order, or give one to a crystal that really has none."], "caution": "Some of these results are doubtful; see the notes after them.", "structure": {"cell": {"a": 4.9, "c": 24.077}, "sites": [["Eu", "3a", 0, 0, 0], ["Al", "6c", 0, 0, 0.4303], ["B", "6c", 0, 0, 0.2653], ["O", "3b", 0, 0, 0.5], ["O", "18f", 0.0295, 0.4201, 0.9342]], "relaxed_in": "r²SCAN", "starting_structure": "a calculated one, made by putting other elements into a structure from the Materials Project or the Crystallography Open Database and relaxing it with the learned potential PET-OMat"}, "values": {"refractive_index_at_long_wavelengths": 1.55, "electronic_permittivity": 2.4, "refractive_index_at_589_nm": 1.56, "refractive_index_at_589_nm_by_polarisation": {"across c": 1.58, "along c": 1.53}, "birefringence_at_long_wavelengths": 0.041, "birefringence_at_589_nm": 0.044, "abbe_number": 43, "onset_of_direct_absorption_at_1_per_μm_eV": 4.5, "onset_above_band_gap_eV": 1.67, "onset_of_direct_absorption_at_10_per_μm_eV": 4.66, "direct_absorption_at_589_nm_per_μm": 0, "efficiency_of_an_ideal_solar_cell_0.5_μm_thick_by_direct_absorption_percent": 1.2}, "ground_state": {"method": "r²SCAN", "program": "dft", "energy_above_hull_meV_per_atom": 27, "magnetic_order": "ferromagnetic", "kind_of_order_is_decided_in_this_method": false}, "notes_on_the_results": {"notes": ["Every transition is moved up by 2.21 eV, which makes the least direct gap 2.83 eV, as in HSE06. That is also its band gap.", "The transition across r²SCAN's least direct gap, at Γ, is forbidden or nearly so: its Kane energy 2|p|²/m is under 0.01 eV. No transition at that point up to 3.0 eV higher has a mean Kane energy of 1 eV.", "Direct absorption that is under 1 per μm, but can still matter in a thick piece, begins at the least direct gap of 2.83 eV.", "The polarisations' onsets lie close together: their spread, from where one reaches 1 per μm to where all do, is 0.02 eV.", "Up to 10 eV, the mean ε₂, smoothed by 0.1 eV, has peaks of 0.72 at 5.1 eV, 0.22 at 5.8 eV and 0.32 at 7.2 eV.", "Sunlight (AM1.5G) offers 2.9 mA/cm² above the band gap of 2.83 eV, of which a film 500 nm thick on a mirror, with no reflection at its front, absorbs 0.5. With only the radiative loss of a perfect absorber with that gap, a film's efficiency would be 1.2%. That is as uncertain as the absorption near the edge.", "The shift exceeds the gap that it corrects, so the strength of the absorption near the edge is uncertain. Where that absorption is strong, the index is uncertain too, even at long wavelengths. In a magnet one shift for all transitions is crude, and those within an ion's own shell, which colour many such crystals, are missing. r²SCAN misplaces the f levels of Eu, so the transitions from or to them are unreliable.", "The remaining notes are on the crystal's structure and ground state.", "The magnetic order is undecided, since the lowest states are too close to rank with confidence.", "The gap depends on the order: in r²SCAN and on the same k-points, another state, with opposed spins and no net moment, has a gap that is 0.05 eV wider."]}, "run_times": {"this_property": ["HSE06 single point with band energies (12 atoms, 49 k-points, bands at 4 k-points, spin-polarised): 47 s on 16 vCPUs (Intel Xeon).", "r²SCAN single point with independent-particle optics (12 atoms, 256 k-points, 88 bands, k·p interpolation between the k-points, spin-polarised): 2.1 min on 4 vCPUs (Intel Xeon).", "r²SCAN single point with independent-particle optics (12 atoms, 256 k-points, 1 k-point for the optics, 28 empty bands, spin-polarised): 98 s on 4 vCPUs (Intel Xeon).", "Together these used 28 vCPU-minutes."]}}